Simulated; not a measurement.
{"formula": "Rh6Zn5Ge", "space_group": "Cmmm", "property": "Bader charges", "method": {"name": "r²SCAN, with Bader's analysis of the density", "program": "our DFT code", "known_error": "In our tests on over 100 crystals, our DFT code's and VASP's mean charges of an element differed by 0.01 e in the median, and by about 0.3 e at most, in perchlorates, where our DFT code's match a calculation with all the electrons."}, "notes": ["A Bader charge is not an oxidation state: in a salt it's usually smaller, and in an alloy it also counts how the atoms share the space.", "Our own script averages the atoms' charges, and gives any maximum of the density on a bond between two like atoms of a non-metal or metalloid to those atoms.", "Electrons between the atoms, as in an electride, count as an atom's unless the density has a maximum there."], "structure": {"cell": {"a": 4.224, "b": 12.67, "c": 5.971}, "sites": [["Rh", "4k", 0, 0, 0.2581], ["Rh", "8n", 0, 0.3374, 0.2521], ["Zn", "2b", 0.5, 0, 0], ["Zn", "4i", 0, 0.1674, 0], ["Zn", "4j", 0, 0.1727, 0.5], ["Ge", "2c", 0.5, 0, 0.5]], "relaxed_in": "r²SCAN", "starting_structure": "a calculated one from the Alexandria database"}, "values": {"mean_charges_e": {"Rh": -0.48, "Zn": 0.48, "Ge": 0.49}, "mean_basin_volumes_Å3": {"Rh": 16.0, "Zn": 10.4, "Ge": 11.8}}, "ground_state": {"method": "r²SCAN", "program": "our DFT code", "energy_above_hull_meV_per_atom": 0, "magnetic_order": "none"}, "run_times": {"this_property": ["Our DFT code, r²SCAN single point with Bader charges (12 atoms, 540 k-points): 51 s on 4 vCPUs (AMD EPYC)."]}}